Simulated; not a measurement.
{"formula": "Cu2AuGa2", "space_group": "C2/m", "property": "relaxed structure and formation energy", "method": {"name": "r²SCAN", "program": "dft", "known_error": "On alloys and other crystals with few anions or none in our tests, it missed measured formation enthalpies by 0.05 eV per atom and volumes by 1.5% on average. Its competing phases and elements may have used any of our builds. Put on one zero, their energies agreed within 0.13 meV per atom in nine of ten, but about one magnetic run in fifty ended in another state."}, "notes": ["A learned potential took the relaxation's first steps, and DFT finished it. No distortion of lower symmetry was looked for, except any that an order of spins or orbitals brings, so the crystal may be unstable against one.", "The values with spin–orbit coupling rest on a further run, with no atom moved. All the others leave it out.", "The hull is built from a list of measured and predicted phases of these elements, in the same method. Most of those were relaxed by a learned potential and then loosely by DFT, which in a few left the potential's cell as it was.", "In our tests the cohesive energies of 22 transition metals missed by 0.4 eV per atom on average, and a compound carries its elements' errors in proportion.", "The states at the Fermi level are averaged over about 0.1 eV.", "A label such as Cu1 counts that element's sites, in the structure's order.", "The formation energy is relative to fcc Cu, fcc Au and α-Ga.", "Our list of phases has no other structure of this formula, so none was compared."], "values": {"formation_energy_eV_per_atom": -0.063, "energy_above_hull_meV_per_atom": 98, "cohesive_energy_eV_per_atom": 3.44, "band_gap_eV": 0.0, "states_at_fermi_level_per_eV_per_atom": 0.29, "unenhanced_sommerfeld_coefficient_mJ_per_K2_per_mol_of_atoms": 0.68, "density_g_per_cm3": 10.21, "volume_Å3_per_atom": 15.08, "magnetic_order": "none", "formation_energy_with_spin_orbit_eV_per_atom": -0.068, "band_gap_with_spin_orbit_eV": 0.0, "states_at_fermi_level_with_spin_orbit_per_eV_per_atom": 0.29, "dimensions_of_bonding": 3, "is_polar": false, "nearest_neighbours_Å": {"Cu–Cu": 2.39, "Cu–Ga": 2.43, "Cu–Au": 2.63}, "neighbours": {"Cu1": "5 Ga (2 at 2.46, 2 at 2.47 and 1 at 2.67 Å), 3 Cu (1 at 2.55, 1 at 2.85 and 1 at 2.99 Å) and 2 Au at 2.67 and 2.71 Å", "Cu2": "3 Cu (1 at 2.39, 1 at 2.55 and 1 at 2.85 Å), 5 Ga (1 at 2.43, 2 at 2.50 and 2 at 2.98 Å) and 3 Au (1 at 2.63 and 2 at 2.78 Å)", "Au": "5 Cu at 2.63 to 2.78 Å, 5 Ga (2 at 2.70, 1 at 2.82 and 2 at 2.90 Å) and 2 Au at 3.18 Å", "Ga1": "4 Cu (1 at 2.43, 2 at 2.46 and 1 at 2.67 Å), 2 Au at 2.70 Å and 3 Ga (1 at 2.77 and 2 at 2.85 Å)", "Ga2": "6 Cu (2 at 2.47, 2 at 2.50 and 2 at 2.98 Å), 2 Ga at 2.77 and 2.85 Å and 3 Au (1 at 2.82 and 2 at 2.90 Å)"}, "lowest_mixture_of_other_formulas": [{"formula": "Cu9Ga4", "space_group": "P-43m", "share_of_atoms": 0.578, "formation_energy_eV_per_atom": -0.118, "structure_is_from": "the Materials Project"}, {"formula": "AuGa", "space_group": "Pnma", "share_of_atoms": 0.356, "formation_energy_eV_per_atom": -0.219, "structure_is_from": "the Materials Project"}, {"formula": "AuGa2", "space_group": "Fm-3m", "share_of_atoms": 0.067, "formation_energy_eV_per_atom": -0.225, "structure_is_from": "the Materials Project"}], "energy_above_that_mixture_meV_per_atom": 98}, "structure": {"cell": {"a": 11.87, "b": 4.062, "c": 7.362, "beta": 121.84}, "sites": [["Cu", "4i", 0.065, 0, 0.3726], ["Cu", "4i", 0.1176, 0, 0.0788], ["Au", "4i", 0.1973, 0, 0.8059], ["Ga", "4i", 0.3093, 0, 0.4422], ["Ga", "4i", 0.4625, 0, 0.1544]], "relaxed_in": "r²SCAN", "before_relaxation": {"source": "a calculated one from the Alexandria database", "space_group": "C2/m", "cell": {"a": 12.018, "b": 4.135, "c": 7.401, "beta": 121.51}, "sites": [["Cu", "4i", 0.0615, 0, 0.375], ["Cu", "4i", 0.1172, 0, 0.0814], ["Au", "4i", 0.201, 0, 0.8088], ["Ga", "4i", 0.3114, 0, 0.4433], ["Ga", "4i", 0.4607, 0, 0.1543]]}}, "notes_on_the_results": {"notes": ["No lower state came from starting with parallel spins."]}, "run_times": {"relaxation_and_ground_state": ["The learned potential PET-MAD, first guess at the structure, which DFT may not use (10 atoms): 14 s on 4 vCPUs (AMD EPYC).", "r²SCAN single point, 2 runs (10 atoms): 22 s (225 k-points, light settings) and 32 s (72 k-points, spin-polarised) on 4 vCPUs (Intel Xeon).", "r²SCAN single point, 3 runs (10 atoms): from 9 s (225 k-points, spin-polarised, light settings) to 16 s (576 k-points) on 16 vCPUs (Intel Xeon), summing to 39 s.", "r²SCAN relaxation, 2 runs (10 atoms, 6 steps): 21 s (240 k-points) and 37 s (576 k-points) on 16 vCPUs (Intel Xeon).", "r²SCAN single point with band energies (10 atoms, 288 k-points, bands at 418 k-points): 13 s on 16 vCPUs (AMD EPYC).", "r²SCAN single point with density of states (10 atoms, 135 k-points, 1,080-point k-mesh for the density of states): 9 s on 16 vCPUs (AMD EPYC).", "r²SCAN+SOC single point with density of states (10 atoms, 135 k-points, 1,080-point k-mesh for the density of states): 82 s on 16 vCPUs (Intel Xeon).", "Together these used 58 vCPU-minutes."]}}